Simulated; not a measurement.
{"formula": "MgFe2O4", "space_group": "Fd-3m", "property": "quasiparticle band gap", "method": {"name": "G₀W₀ from r²SCAN, without phonons or spin–orbit coupling, but for the values that name the coupling", "program": "VASP 6.6.1", "known_error": "In our tests on 16 magnetic insulators of 3d metals, G₀W₀ from r²SCAN missed the measured gap, mostly an optical one, by 0.35 eV on average and by 1.1 at worst, and was usually too narrow."}, "notes": ["The d orbitals of Fe are filled as in the ground state, but neither r²SCAN nor G₀W₀ has a U.", "Whether the gap is direct is judged in the zone of the magnetic cell, which is twice as large as the crystal's primitive cell and folds its bands.", "Excitations within a partly filled d shell can absorb light far below this gap.", "VASP gives the quasiparticle levels, in the ground state's magnetic order, and our own scripts extrapolate them in k-points and basis and interpolate them between k-points.", "The remaining notes are on the crystal's structure and ground state.", "A real form can lie above another if it is made at high pressure or temperature. DFT can also misrank two forms, as r²SCAN puts rutile above anatase, and hcp Co above bcc.", "r²SCAN+U can choose the wrong magnetic order, or give one to a crystal that really has none."], "caution": "Some of these results are doubtful; see the notes after them.", "values": {"band_gap_eV": 2.59, "gap_type": "direct, or nearly so", "least_direct_gap_eV": 2.59, "numerical_error_eV": 0.18, "band_gap_with_spin_orbit_eV": 2.59, "band_gap_in_r²SCAN_eV": 1.0, "quasiparticle_weight_at_valence_top": 0.66, "quasiparticle_weight_at_conduction_bottom": 0.66}, "structure": {"origin_choice": 2, "cell": {"a": 8.468}, "sites": [["Mg", "8a", 0.125, 0.125, 0.125], ["Fe", "16d", 0.5, 0.5, 0.5], ["O", "32e", 0.26, 0.26, 0.26]], "relaxed_in": "r²SCAN+U (U = 2.5 eV on Fe)", "starting_structure": "a calculated one from the Materials Project"}, "ground_state": {"method": "r²SCAN+U", "program": "our DFT code", "energy_above_hull_meV_per_atom": 44, "band_gap_eV": 1.99, "magnetic_order": "antiferromagnetic"}, "notes_on_the_results": {"notes": ["Other k-points, in another valley or along a flat band, lie so near an edge in energy that whether the gap is direct is too close to tell.", "By their charge within the atoms' spheres, the states at the top are 49% O p and 39% Fe d, and those at the bottom 81% Fe d. In these runs r²SCAN's own gap is 1.00 eV, and these two states lie 1.05 eV apart in it. The electrons' permittivity ε∞, in the RPA on r²SCAN's orbitals, is 5.2 on the finest mesh. The quasiparticles' weights Z are 0.66 at the top and 0.66 at the bottom.", "Convergence: meshes of 2 and 8 k-points, with the screening and the empty bands cut off at 100 eV, put the two edge states 2.91 eV apart. Extrapolating the mesh changes that by +0.01 eV, and extrapolating the basis by −0.33 eV. These steps are numerical, and only their sum is G₀W₀'s gap. The basis's effect was found on a coarse mesh, in the chemical cell with parallel spins, with cutoffs of up to 360 eV, and carried to these states by a fit on their orbitals. The gap's numerical error is about ±0.18 eV, mostly from the basis.", "With spin–orbit coupling and the spins along c, the gap is 2.59 eV. The shifts are those of like states in PBEsol+U, at the edges' k-points and others near them in energy. They are found in a fixed potential, so any reordering of the d orbitals is left out. Self-consistent r²SCAN+U was tried first, but didn't finish, or didn't reach this state or find its like levels.", "The remaining notes are on the crystal's structure and ground state.", "The crystal lies 44 meV per atom above another structure of this formula, one from the Materials Project in space group P4_122."]}, "run_times": {"this_property": ["VASP, G₀W₀@r²SCAN quasiparticle energies with ground states in r²SCAN+U and r²SCAN, 2 runs (100 eV screening cutoff, spin-polarised): 3.5 min (14 atoms, 4 k-points, 416 bands) and 11 min (28 atoms, 2 k-points, 816 bands) on 16 vCPUs (Intel Xeon).", "VASP, G₀W₀@r²SCAN quasiparticle energies with ground states in r²SCAN+U and r²SCAN, 3 runs (spin-polarised): from 13 min (14 atoms, 4 k-points, 1,504 bands, 260 eV screening cutoff) to 57 min (14 atoms, 4 k-points, 2,432 bands, 360 eV screening cutoff) on 32 vCPUs (AMD EPYC), summing to 1.7 h.", "VASP, r²SCAN+U band energies with and without spin–orbit coupling, including ground states in r²SCAN+U and r²SCAN, with its SCF unconverged (28 atoms, 2 k-points, spin-polarised): 34 min on 16 vCPUs (AMD EPYC).", "VASP, PBEsol+U band energies with and without spin–orbit coupling, including ground states in r²SCAN+U, r²SCAN and PBEsol+U (28 atoms, 2 k-points, spin-polarised): 12 min on 16 vCPUs (AMD EPYC).", "Together these used 72 vCPU-hours."]}}